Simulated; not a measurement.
{"subject": "Diffusion of one Nb adatom on Rh(111)", "series": ["Adatoms on Rh(111), in which the adatom changes", "Nb adatoms on metals' close-packed faces, in which the substrate's metal changes"], "substrate": "The cell has Rh₆₄ and one adatom, in 10.69 × 10.69 Å at 60°, and is 22.1 Å high. It was cut from the fcc crystal (a = 3.780 Å in PBEsol), with close-packed rows along x, and its lowest 32 atoms are held. The clean slab was relaxed in each semilocal method, also from one random shake, which found nothing lower by over 0.02 eV. No other reconstruction was tried, whatever the real face does.", "method": {"PBEsol": "Plane-wave PAW in the DFT code, with a cutoff of 420 eV (the middle of a smooth one), 3 × 3 k-points centred on Γ, Gaussian smearing of 0.15 eV extrapolated to zero, and a dipole correction. Sites and saddles were run without spin, unless a test of each found a lower magnetic state. Each site and saddle is converged to 0.03 eV/Å on DFT's own forces, and each saddle's DFT curvature along its path is negative or nearly zero, unless a doubt says otherwise. Forces had an SCF tolerance of 1e-6 eV an atom, which is looser than the default. Each energy had the default, and the program's search for lower electronic states. In a magnetic slab that search keeps the order of the slab's moments.", "r²SCAN+rVV10": "Converged in the same way at its own lattice constant (+0.2%), with a cutoff of 450 eV. Its points began at PBEsol's, and it had no search of its own for other sites or paths.", "RPBE": "Converged in the same way at its own lattice constant (+1.9%), with a cutoff of 420 eV. Its points began at PBEsol's, and it had no search of its own for other sites or paths.", "search": "The learned potential PET-MAD-S v1.6.0, corrected to this case's 11 PBEsol points, proposed the structures. From 6 unlike places it found 2 sites and traced 2 paths between sites, and 4 exchanges with one surface atom, of which DFT followed the lowest if it came within about 0.6 eV of the hops. Every energy here is DFT's, but which sites a saddle joins, and the stability of each point in other directions, rest on that corrected potential. An exchange that DFT didn't follow can still end far below the adatom's lowest site.", "left_out": "The energies have no zero-point or thermal part, and no spin–orbit coupling. The cell is neutral, and the surface has no defects but those named."}, "known_errors": ["Against 87 measured barriers on flat faces, mostly of metals, r²SCAN+rVV10's median error is 26% (0.08 eV), more often too high than too low, which misses our mark of 20%. Between cases that share an adatom or a substrate and differ by over 0.1 eV, it has the right order in 169 of 186 pairs, with a mean error of 47% of the mean difference. The measurements have errors too, and those of different laboratories sometimes differ severalfold. On the 67 that all three have, the median errors are 25% in r²SCAN+rVV10, 26% in PBEsol and 19% in RPBE.", "Against 26 measured adsorption energies of metal atoms, nearly all on metals, r²SCAN+rVV10's median error is 26% (0.53 eV; always guessing the measured median gives 15%), and it binds too strongly in 21. That misses our mark of 10%.", "A harder search from other starts, begun on another potential, was made for 24 random cases of this sort. It changed none of 31 barriers by over 0.03 eV, and 2 more had a value in only one of the searches. Rearranged structures are only met by chance, and it met one over 0.1 eV below the usual search's lowest in 1 of those cases. In one its lowest site was 1.6 eV (20%) higher.", "In 15 random cases on flat metals, two more layers with a finer k-mesh and more vacuum changed barriers by a mean of 0.01 eV (2% of their mean size) and at most 0.03 eV, and adsorption energies by a mean of 0.04 eV (1% or less of their mean size) and at most 0.14 eV. In 1 case the larger cell gave no barrier. In one more the two cells' lowest sites were unlike structures, 2.8 eV apart.", "In 11 random cases on flat metals, a wider cell changed barriers by a mean of 0.01 eV (3% of their mean size) and at most 0.07 eV, and adsorption energies by a mean of 0.04 eV (1% of their mean size) and at most 0.11 eV. In one more the two cells' lowest sites were unlike structures, 1.1 eV apart."], "meanings": "An adsorption energy is from the clean slab and the free atom, and is negative where the atom binds. A barrier for hopping is the highest saddle on the lowest route that was found from the adatom's lowest site to a copy of it, less that site's energy. A structure counts as rearranged, and not as a site, if an atom of the slab has left its place, or if the adatom lies over 2 Å below where it would touch the slab from above (by covalent radii).", "doubts": ["Some of these results are doubtful; see the notes after them."], "energies_eV": {"barrier for hopping, in the easiest direction": {"PBEsol": 0.392, "r²SCAN+rVV10": 0.388, "RPBE": 0.362}, "adsorption energy": {"PBEsol": -7.668, "r²SCAN+rVV10": -6.825, "RPBE": -6.373}}, "agreement_between_methods": ["The barrier for hopping spans 0.030 eV among these 3 methods, or 8% of their mean size.", "The adsorption energy spans 1.295 eV among these 3 methods, or 19% of their mean size.", "They agree on the sign of each energy that more than one of them gives."], "rates_per_second": {"about": "At 25, 100, 250 and 400 °C, for crossing one copy of that saddle from the site that its barrier counts from, by transition-state theory with no tunnelling or recrossing. Every method takes PBEsol's prefactors, which treat the adatom alone, on a held slab, as a quantum harmonic oscillator. The prefactors haven't been checked against measurements, and an error of 0.1 eV in a barrier changes a rate 49-fold at 25 °C and 5.6-fold at 400 °C.", "hopping, in the easiest direction": {"prefactor": "2.9e12, 2.9e12, 2.9e12, 2.9e12 (from vibrations of 3.6, 3.6 and 7.7 THz at the site, and 4.7 and 7.5 THz across the saddle)", "PBEsol": "6.8e5, 1.5e7, 4.8e8, 3.3e9", "r²SCAN+rVV10": "8.0e5, 1.7e7, 5.2e8, 3.6e9", "RPBE": "2.2e6, 3.7e7, 9.3e8, 5.6e9", "fastest_over_slowest": "3.2, 2.5, 1.9, 1.7"}}, "routes_in_PBEsol": {"barrier for hopping, in the easiest direction": "Routes of this height span the whole plane. On the corrected potential one of them has 2 moves, of 1.5 and 1.5 Å, and advances by (-2.7, 0.0) Å."}, "sites_and_saddles_in_PBEsol": {"lowest site": {"place": "an hcp hollow (above an atom of the second layer)", "nearest_neighbours_A": "3 Rh at 2.32", "height_over_the_clean_slab's_outermost_atom_A": 1.72, "most_displaced_atom_of_the_slab": "Rh, by 0.14 Å", "adatom's_Bader_charge_e": 1.02, "adatom's_Hirshfeld_moment_muB": 0.0, "change_in_the_work_function_eV": -0.96, "atoms_around_the_adatom_A": "Nb 0.00 0.00 0.00; Rh -1.43 0.82 -1.63; Rh 0.00 -1.65 -1.63; Rh 1.43 0.82 -1.63; Rh 0.00 3.11 -1.70; Rh -2.69 -1.55 -1.70; Rh 2.69 -1.55 -1.70; Rh 0.00 0.00 -3.86"}, "saddle of the hop": {"energy_over_the_lowest_site_eV": 0.392, "place": "a bridge", "nearest_neighbours_A": "2 Rh at 2.25, 1 Rh at 2.66", "height_over_the_clean_slab's_outermost_atom_A": 1.73, "most_displaced_atom_of_the_slab": "Rh, by 0.16 Å", "adatom's_Bader_charge_e": 1.01, "adatom's_Hirshfeld_moment_muB": 0.0, "change_in_the_work_function_eV": -0.95, "adatom's_rough_share_of_the_motion_along_the_path": 0.92, "atoms_around_the_adatom_A": "Nb 0.00 0.00 0.00; Rh 0.86 -1.22 -1.68; Rh -0.63 1.36 -1.68; Rh -1.85 -1.07 -1.58; Rh 2.12 1.23 -1.64; Rh -0.54 -3.44 -1.71; Rh -3.25 1.25 -1.71; Rh 0.80 0.46 -3.87; Rh 3.50 -1.09 -1.73; Rh 0.81 3.58 -1.73"}, "other site 1": {"energy_over_the_lowest_site_eV": 0.242, "place": "an fcc hollow (above no atom of the second layer)", "nearest_neighbours_A": "3 Rh at 2.32", "height_over_the_clean_slab's_outermost_atom_A": 1.78, "most_displaced_atom_of_the_slab": "Rh, by 0.15 Å", "adatom's_Bader_charge_e": 1.02, "adatom's_Hirshfeld_moment_muB": 0.0, "change_in_the_work_function_eV": -0.95, "atoms_around_the_adatom_A": "Nb 0.00 0.00 0.00; Rh -1.41 -0.81 -1.65; Rh 0.00 1.63 -1.65; Rh 1.41 -0.82 -1.65; Rh 2.70 1.56 -1.75; Rh -2.70 1.56 -1.75; Rh 0.00 -3.12 -1.75"}}, "clean_surface": {"work_function_eV": {"PBEsol": 5.29, "r²SCAN+rVV10": 5.21, "RPBE": 4.95}, "top_layer's_d_band_centre_from_the_Fermi_level_eV": {"PBEsol": {"Rh": -1.87}}, "largest_Hirshfeld_moment_of_an_atom_muB": {"PBEsol": 0.0, "r²SCAN+rVV10": 0.5, "RPBE": 0.0}}, "free_atom": {"moment_muB": {"PBEsol": 5.0, "r²SCAN+rVV10": 5.0, "RPBE": 5.0}, "has_fractional_occupations_in": ["PBEsol"]}, "notes_on_the_results": {"doubts": ["The clean slab is magnetic in r²SCAN+rVV10 (up to 0.50 μB on an atom), but not in PBEsol and RPBE. That magnetism may be an error of the functional, which its values then carry."]}, "run_times": ["r²SCAN+rVV10 relaxation of a bulk metal in the DFT code (1 atoms): 9 s on 8 vCPUs (AMD EPYC).", "r²SCAN+rVV10 relaxation of a clean slab (64 atoms): 1,197 s on 16 vCPUs (AMD EPYC).", "PBEsol relaxation of a bulk metal in the DFT code (1 atoms): 8 s on 8 vCPUs (AMD EPYC).", "PBEsol relaxation of a clean slab, 2 runs (64 atoms): 31 to 162 s each on 16 vCPUs (AMD EPYC).", "search for sites and paths on the learned potential PET-MAD-S v1.6.0 (65 atoms): 160 s on 8 vCPUs (AMD EPYC).", "PBEsol single points that steer the search in the DFT code, 2 runs (65 atoms): 15 to 21 s each on one H100.", "search for sites and paths on the learned potential PET-MAD-S v1.6.0, corrected to the DFT points so far, 2 runs (65 atoms): 171 to 199 s each on 8 vCPUs (AMD EPYC, Intel Xeon).", "PBEsol points that settle a minimum, and its search for lower states, in the DFT code, 2 runs (65 atoms): 31 to 32 s each on one H100.", "PBEsol points that settle a saddle, and its search for lower states, in the DFT code (65 atoms): 42 s on one H100.", "PBEsol single point of a clean slab, with the search for lower states, in the DFT code (64 atoms): 168 s on 16 vCPUs (AMD EPYC).", "PBEsol states of a free atom in the DFT code (1 atoms): 28 s on 8 vCPUs (AMD EPYC).", "PBEsol single points for the adatom's vibrations in the DFT code, 2 runs (65 atoms): 17 to 19 s each on one H100.", "r²SCAN+rVV10 single point of a clean slab, with the search for lower states, in the DFT code (64 atoms): 282 s on 16 vCPUs (AMD EPYC).", "r²SCAN+rVV10 states of a free atom in the DFT code (1 atoms): 89 s on 8 vCPUs (AMD EPYC).", "r²SCAN+rVV10 points that settle a minimum, and its search for lower states, in the DFT code, 2 runs (65 atoms): 41 to 55 s each on one H100.", "r²SCAN+rVV10 points that settle a saddle, and its search for lower states, in the DFT code (65 atoms): 53 s on one H100.", "RPBE relaxation of a bulk metal in the DFT code (1 atoms): 8 s on 8 vCPUs (AMD EPYC).", "RPBE relaxation of a clean slab, 2 runs (64 atoms): 42 to 255 s each on 16 vCPUs (AMD EPYC).", "RPBE single point of a clean slab, with the search for lower states, in the DFT code (64 atoms): 211 s on 16 vCPUs (AMD EPYC).", "RPBE states of a free atom in the DFT code (1 atoms): 17 s on 8 vCPUs (AMD EPYC).", "RPBE points that settle a minimum, and its search for lower states, in the DFT code, 2 runs (65 atoms): 39 to 51 s each on one H100.", "RPBE points that settle a saddle, and its search for lower states, in the DFT code (65 atoms): 36 s on one H100."]}